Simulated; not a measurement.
{"formula": "HfAg", "space_group": "P4/nmm", "property": "relaxed structure and ground state", "method": {"name": "r²SCAN+D3", "program": "dft", "in_general": "The crystal is relaxed with density functional theory in a plane-wave PAW code, using r²SCAN+D3, with spin. That is r²SCAN, a meta-GGA functional, with the D3(BJ) correction for dispersion forces. DFT starts from a learned potential's guess (PET-MAD or PET-OMat) where that lies near the starting structure, and from the starting structure too where the guess goes far. A few collinear magnetic orders are tried wherever a moment survives, and the relaxation keeps the starting symmetry unless such an order lowers it. All this is at 0 K, for perfectly ordered crystals, without zero-point energy, spin–orbit coupling or a Hubbard U. D3 adds an attraction between pairs of atoms, whose strength goes by their elements and their numbers of neighbours. It is used with Becke–Johnson damping and without its three-body term. D4 has one, but its pair terms differ too, since they depend on charges and have other fitted numbers. In the binding between layers, chains or molecules, that difference outweighed the triples in about half of 38 crystals that we compared. For some elements the pairs' strength can change abruptly with the number of neighbours, which put steps of up to 75 meV per atom in the energies of their measured crystals as we scaled the cells. Such steps turned up with Cr, Mn, Fe, Co, Ni, Ge, Mo, Tc, Ru, Pd, In, Sn, W, Re, Tl and Pb, though seldom with some of them."}, "structure": {"origin_choice": 2, "cell": {"a": 3.405, "c": 6.554}, "sites": [["Hf", "2c", 0.25, 0.25, 0.1416], ["Ag", "2c", 0.25, 0.25, 0.6145]], "relaxed_in": "r²SCAN+D3", "starting_structure": "a calculated one from the Materials Project", "before_relaxation": {"space_group": "P4/nmm", "origin_choice": 2, "cell": {"a": 3.422, "c": 6.572}, "sites": [["Hf", "2c", 0.25, 0.25, 0.1415], ["Ag", "2c", 0.25, 0.25, 0.6159]]}}, "values": {"volume_Å3_per_atom": 19.0, "density_g_per_cm3": 12.51, "formation_energy_eV_per_atom": -0.115, "band_gap_eV": 0.0, "magnetic_order": "none"}, "notes_on_the_results": {"notes": ["Relaxed HfAg: space group P4/nmm, 4 atoms in the primitive cell, 19.00 Å³ per atom, 12.51 g/cm³", "Neighbours: Hf has 6 Ag (4 at 2.89, 1 at 3.10 and 1 at 3.45 Å) and 8 Hf (4 at 3.04 and 4 at 3.41 Å). Ag has 4 Ag at 2.84 Å and 6 Hf (4 at 2.89, 1 at 3.10 and 1 at 3.45 Å) [4 more Ag at 3.41 Å].", "Formation energy: −0.115 eV per atom, from hcp Hf (space group P6_3/mmc) and fcc Ag (space group Fm-3m).", "Magnetism: no moments. No lower state came from starting with parallel spins.", "Band gap (r²SCAN+D3): none, so it is a metal. The density of states at the Fermi level, averaged over about 0.1 eV, is 0.52 per eV per atom."]}, "run_times": {"this_calculation": ["r²SCAN+D3 single point, 4 runs (4 atoms): from 5 s (128 k-points, spin-polarised) to 9 s (400 k-points, spin-polarised, light settings) on 4 vCPUs, summing to 28 s.", "r²SCAN+D3 relaxation (4 atoms, 486 k-points, 7 steps): 12 s on 4 vCPUs (Intel Xeon).", "r²SCAN+D3 relaxation (4 atoms, 2,744 k-points, 5 steps): 9 s on 16 vCPUs (AMD EPYC).", "r²SCAN+D3 single point with band energies (4 atoms, 576 k-points, bands at 270 k-points): 17 s on 4 vCPUs (AMD EPYC).", "s-dftd3, D3 dispersion energies at several volumes (4 atoms): 1 s on 4 vCPUs (Intel Xeon).", "Together these used 6.3 vCPU-minutes."]}}